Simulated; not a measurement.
{"material": "amorphous SiO₂", "defect": "V in place of Si", "method": "These results are calculated by density functional theory, in the hybrid HSE06 unless a key names another functional. The film is modelled by 6 periodic cells, with no surface, which were chosen from 12 for a low energy, a wide gap and few dangling bonds. First the learned potential PET-MAD-S 1.6 quenched them from the melt at about 80 K/ps, with springs to keep hot anions from pairing. r²SCAN then aged each by keeping whichever of over 100 local disturbances lowered it, and r²SCAN+rVV10 relaxed it to zero stress. Plain r²SCAN then relaxed its atoms once more. Each site is a random Si atom of a cell. The film only relaxes about the defect, and isn't melted or annealed with it, so an impurity that was there during growth may be bonded otherwise. Our plane-wave PAW DFT code relaxed each charge at fixed volume and spin, first in r²SCAN (500 eV) from distorted starts and from the neighbouring charges' structures, and then in HSE06 (450 eV) from the best of those, at the k-point (¼, ¼, ¼), with Γ too for the band edges. Spin–orbit coupling and zero-point motion are left out. Charged cells have Kumagai and Oba's correction, and vertical levels that of Gake et al., both in our own code, with the film's dielectric constants from perturbation theory in r²SCAN, at Γ in one to three of its cells.", "known_error": "In our tests, mostly on vacancies, H and main-group guests in oxides and nitrides, a site's thermodynamic level in HSE06 moved by 0.05 eV in VASP at the same structures (root mean square), by 0.2 in a cell four times as large, and by 0.2 with 60% more starts, which moved a mean of six sites by 0.1. Most hardly moved, and a few by 1 eV or more. Those starts moved HSE06's vertical levels by 0.4 eV, and formation energies in both HSE06 and r²SCAN by 0.2, apart from two sites in Si₃N₄. Where we compared them, HSE06's gaps of such cells lay from about 1.5 eV under measured ones (SiO₂ and AlN) to about 1 over (Nb₂O₅), so whether a level near an edge is in a real film's gap isn't settled.", "check_against_measurements": "In HSE06, eleven vertical levels in amorphous oxides were 0.9 eV from measured absorption, photoemission and detrapping energies (root mean square), which misses our bar of 0.6, though an absorption also has the attraction that these leave out. The error in a change was 1.2 eV, against 2.1 for predicting none. HSE06's thermodynamic levels in two silicate glasses failed against redox potentials in melts: under 80% of pairs were in order, and changes were worse than predicting none. A melt compensates each charge and these cells don't, and the errors follow the defect's charge, by about 1 eV for each unit.", "warnings": ["Some of these results are doubtful; see the notes after them."], "definitions": "A level is the Fermi level at which two relaxed charges are equal in energy, whatever barrier lies between them. A vertical level keeps the atoms of its first charge, and has no attraction between electron and hole. Each method's edges are its own highest filled and lowest empty levels of the same cell with nothing added. They can be tail states, and they and the film's own traps can lie on the miscoordinated atoms that a fast quench leaves. U is the level at which a charge gains an electron less that at which it loses one. It is given only at sites where every carrier is on or beside the defect, and the spin on the V changes in both steps with no bond between anions made or broken, so its mean needn't be the difference of the mean levels. A carrier counts as spread if under about half of it lies in a sphere of 15 atoms' volume. So small a cell can't hold a shallow, hydrogen-like state. A state with no unpaired electron is spin-restricted. Each method has its own state of each charge, which is the lowest that it found, except that one with a spread carrier has to be 0.7 eV lower to count, and one with a carrier trapped elsewhere 0.5 eV. Charges that weren't tried can be lower, as the film itself can trap further carriers. A bond is any contact within 0.45 Å of the covalent radii's sum that no third atom bridges at over 80°. Formation energies have the Fermi level at the method's own valence edge, and exchange atoms with bcc V and Si. They leave out what the glass itself gained, where undoing the defect shows a gain. If the V held all the change, its formal valence would be the charge plus 4. An atom's spin or share is that in its Voronoi cell.", "charges_tried": ["+1", "0", "−1", "−2"], "site": "4 of 6", "place_angstrom": [1.75, 9.32, 0.18], "bonds_of_the_Si_that_was_there_in_r2scan": "O at 1.60, O at 1.61, O at 1.62, O at 1.63 Å", "the_host_cells_atoms_by_number_of_bonds_in_r2scan": {"O": {"2": 72}, "Si": {"4": 36}}, "structure_before_relaxing_made_from_the_r2scan_host": {"lattice_angstrom": [[11.41, 0.223, 0.147], [0.223, 12.046, -0.093], [0.147, -0.094, 12.041]], "positions_angstrom": {"O1": [6.45, 6.72, 9.76], "O2": [2.23, 5.91, 9.3], "O3": [4.02, 2.93, 5.45], "O4": [10.4, 8.56, 7.47], "O5": [5.74, 7.65, 3.22], "O6": [7.11, 5.96, 4.76], "O7": [0.32, 7.21, 5.34], "O8": [8.82, 6.35, 10.98], "O9": [1.37, 2.46, 5.57], "O10": [2.19, 7.84, 0.59], "O11": [10.82, 7.59, 9.81], "O12": [8.54, 3.82, 3.38], "O13": [9.56, 9.75, 0.67], "O14": [0.62, 6.13, 2.06], "O15": [2.11, 3.49, 10.1], "O16": [2.99, 0.72, 0.73], "O17": [9.32, 1.79, 11.4], "O18": [7.53, 3.39, 10.34], "O19": [2.1, 5.39, -0.1], "O20": [8.38, 8.29, 9.2], "O21": [4.98, 0.57, 4.84], "O22": [0.73, 9.84, 1.33], "O23": [10.17, 10.09, 9.67], "O24": [11.16, 5.97, 7.54], "O25": [3.62, 11.52, 2.97], "O26": [10.0, 3.88, 6.52], "O27": [7.49, 8.54, 4.92], "O28": [10.43, 8.42, 2.69], "O29": [8.2, 3.86, 0.78], "O30": [3.13, 5.92, 2.19], "O31": [2.86, -0.24, 10.22], "O32": [2.95, 11.1, 7.57], "O33": [11.42, 5.29, 10.76], "O34": [10.65, 7.32, 0.34], "O35": [8.27, 2.16, 5.46], "O36": [7.47, 8.48, 11.68], "O37": [3.11, 10.21, 0.08], "O38": [9.35, 5.94, 2.15], "O39": [6.85, 1.59, 12.06], "O40": [8.44, 2.44, 8.03], "O41": [0.8, 11.22, 8.96], "O42": [5.89, 10.27, 3.75], "O43": [2.76, 7.3, 4.4], "O44": [5.35, 11.64, 11.32], "O45": [9.19, 6.81, 5.99], "O46": [11.1, 11.71, 11.49], "O47": [2.26, 4.69, 4.49], "O48": [6.73, 4.58, 8.16], "O49": [2.59, 4.38, 7.09], "O50": [1.54, 11.88, 5.49], "O51": [7.61, 9.15, 2.22], "O52": [5.39, 0.44, 1.81], "O53": [3.8, 2.08, 2.99], "O54": [6.28, 2.6, 3.87], "O55": [11.81, 1.99, 10.95], "O56": [10.29, 11.2, 2.79], "O57": [11.46, 3.49, 8.66], "O58": [3.84, 10.42, 5.31], "O59": [6.74, 5.4, 2.25], "O60": [1.11, 9.35, 10.81], "O61": [11.14, 1.33, 4.03], "O62": [2.44, 7.03, 6.97], "O63": [10.72, 1.42, 1.46], "O64": [1.68, 9.3, 5.96], "O65": [4.7, 5.42, 4.09], "O66": [1.8, 1.4, 8.53], "O67": [9.22, 4.8, 8.84], "O68": [4.54, 5.96, 8.07], "O69": [8.6, 1.27, 3.06], "O70": [7.46, 11.13, 0.4], "O71": [6.77, 7.05, 7.12], "O72": [10.57, 1.37, 6.57], "Si73": [7.89, 2.45, 3.93], "Si74": [8.23, 4.77, 2.11], "Si75": [3.82, 0.72, 2.11], "Si76": [6.12, 0.23, 0.39], "Si77": [1.97, 6.35, 1.17], "Si78": [8.0, 2.65, 11.69], "Si79": [2.95, 5.78, 7.85], "Si80": [3.76, 11.54, 11.54], "Si81": [0.41, 1.15, 5.37], "Si82": [2.25, 11.88, 8.77], "Si83": [7.95, 3.77, 8.85], "Si84": [1.83, 7.72, 5.65], "Si85": [2.46, 10.69, 6.08], "Si86": [10.61, 7.2, 6.61], "Si87": [1.05, 2.46, 9.49], "Si88": [10.56, 6.99, 1.92], "Si89": [4.66, 11.19, 4.19], "Si90": [10.52, 4.55, 7.9], "Si91": [2.54, 3.59, 5.66], "Si92": [7.95, 9.63, 0.71], "Si93": [9.93, 8.66, 9.0], "Si94": [10.43, 6.55, 10.97], "Si95": [10.15, 0.79, 2.86], "Si96": [11.5, 10.68, 10.33], "Si97": [10.6, 9.87, 1.92], "Si98": [6.05, 6.09, 3.54], "Si99": [10.74, 1.23, 11.89], "Si100": [3.17, 5.84, 3.8], "Si101": [6.7, 8.92, 3.54], "Si102": [7.73, 7.46, 10.43], "Si103": [1.66, 4.98, 10.49], "Si104": [4.8, 2.09, 4.31], "Si105": [9.32, 2.41, 6.65], "Si106": [7.63, 7.13, 5.74], "Si107": [6.13, 6.09, 8.27], "V108": [1.75, 9.32, 0.18]}}, "gap_in_hse06_ev": 7.47, "gap_in_r2scan_ev": 6.37, "levels": [{"charges": "+1/0", "above_valence_edge_in_hse06_ev": 2.5, "below_conduction_edge_in_hse06_ev": 4.97, "above_valence_edge_in_r2scan_ev": 2.1}, {"charges": "0/−1", "above_valence_edge_in_hse06_ev": 4.9, "below_conduction_edge_in_hse06_ev": 2.57, "above_valence_edge_in_r2scan_ev": 4.37}, {"charges": "−1/−2", "above_valence_edge_in_hse06_ev": 8.12, "below_conduction_edge_in_hse06_ev": -0.65, "above_valence_edge_in_r2scan_ev": 7.29, "notes_on_hse06": ["Here it lies above the conduction edge, so charge −2 is at best metastable."]}], "vertical_levels": [{"from_charge": "+1", "to_charge": "0", "above_valence_edge_in_hse06_ev": 3.82, "below_conduction_edge_in_hse06_ev": 3.65}, {"from_charge": "0", "to_charge": "+1", "above_valence_edge_in_hse06_ev": 1.21, "below_conduction_edge_in_hse06_ev": 6.26}, {"from_charge": "0", "to_charge": "−1", "above_valence_edge_in_hse06_ev": 6.22, "below_conduction_edge_in_hse06_ev": 1.26}, {"from_charge": "−1", "to_charge": "0", "above_valence_edge_in_hse06_ev": 3.62, "below_conduction_edge_in_hse06_ev": 3.85}, {"from_charge": "−2", "to_charge": "−1", "above_valence_edge_in_hse06_ev": 6.56, "below_conduction_edge_in_hse06_ev": 0.92}], "u_by_charge_in_hse06_ev": {"0": 2.41, "−1": 3.22}, "states_in_hse06": [{"charge": "+1", "unpaired_electrons": 0, "lowest_of_the_charges_tried_at_fermi_levels": "below 2.50 eV", "formation_energy_in_r2scan_ev": -0.23, "correction_included_in_hse06_ev": 0.48, "bonds_of_the_added_V": "O at 1.68, O at 1.68, O at 1.70, O at 1.71 Å", "unpaired_electrons_tried_in_either_method": [0], "starts": {"HSE06": 1, "r²SCAN": 7}, "largest_force_ev_per_angstrom": 0.011, "relaxed_positions_of_atoms_that_moved_over_0.15_angstrom": {"O44": [5.41, 11.76, 11.24], "Si80": [3.84, 11.66, 11.48]}}, {"charge": "0", "unpaired_electrons": 1, "carriers": "on or beside the defect", "lowest_of_the_charges_tried_at_fermi_levels": "above 2.50 eV and below 4.90 eV", "formation_energy_in_r2scan_ev": 1.87, "bonds_of_the_added_V": "O at 1.75, O at 1.76, O at 1.78, O at 1.78 Å", "atoms_with_most_spin": [{"atom": "V108", "spin": 0.92}], "unpaired_electrons_tried_in_either_method": [1], "starts": {"HSE06": 1, "r²SCAN": 8}, "largest_force_ev_per_angstrom": 0.037, "relaxed_positions_of_atoms_that_moved_over_0.15_angstrom": {"O10": [2.25, 7.82, 0.93], "O17": [9.51, 2.1, 11.35], "O23": [10.2, 10.2, 9.52], "O29": [8.19, 4.02, 0.74], "O30": [3.08, 5.67, 2.22], "O31": [3.02, -0.22, 10.11], "O37": [3.42, 10.24, -0.09], "O39": [7.12, 1.59, 12.18], "O41": [0.84, 11.4, 8.96], "O44": [5.52, 11.87, 11.2], "O46": [10.95, 11.79, 11.4], "O55": [11.99, 1.94, 10.99], "O60": [1.12, 9.49, 10.72], "O66": [1.95, 1.48, 8.53], "Si80": [3.94, 11.63, 11.42]}}, {"charge": "−1", "unpaired_electrons": 2, "carriers": "on or beside the defect", "lowest_of_the_charges_tried_at_fermi_levels": "above 4.90 eV", "formation_energy_in_r2scan_ev": 6.24, "correction_included_in_hse06_ev": 0.36, "bonds_of_the_added_V": "O at 1.84, O at 1.86, O at 1.88, O at 1.88 Å", "atoms_with_most_spin": [{"atom": "V108", "spin": 1.8}], "unpaired_electrons_tried_in_either_method": [0, 2], "starts": {"HSE06": 1, "r²SCAN": 16}, "largest_force_ev_per_angstrom": 0.044, "relaxed_positions_of_atoms_that_moved_over_0.15_angstrom": {"O5": [5.66, 7.67, 3.36], "O10": [2.29, 7.81, 1.01], "O11": [10.83, 7.74, 9.86], "O16": [3.12, 0.78, 0.6], "O17": [9.63, 2.29, 11.36], "O22": [0.68, 10.07, 1.33], "O23": [10.21, 10.24, 9.42], "O25": [3.71, 11.52, 2.85], "O29": [8.15, 4.07, 0.75], "O30": [3.04, 5.59, 2.24], "O31": [3.06, -0.22, 10.08], "O37": [3.64, 10.28, -0.07], "O38": [9.28, 6.08, 2.2], "O39": [7.32, 1.54, 12.22], "O41": [0.82, 11.51, 8.93], "O44": [5.58, 12.05, 11.14], "O46": [10.84, 11.85, 11.3], "O52": [5.47, 0.57, 1.75], "O55": [12.08, 1.92, 11.01], "O60": [1.12, 9.58, 10.65], "O66": [2.03, 1.51, 8.53], "Si76": [6.28, 0.32, 0.38], "Si78": [8.16, 2.79, 11.71], "Si80": [4.02, 11.65, 11.4], "Si87": [1.2, 2.47, 9.53], "Si96": [11.49, 10.85, 10.22], "V108": [1.99, 9.42, 0.17]}}, {"charge": "−2", "unpaired_electrons": 3, "carriers": "on or beside the defect", "formation_energy_in_r2scan_ev": 13.52, "correction_included_in_hse06_ev": 1.58, "bonds_of_the_added_V": "O at 1.95, O at 2.02, O at 2.03, O at 2.03 Å", "atoms_with_most_spin": [{"atom": "V108", "spin": 2.68}], "other_minima": [{"uncorrected_energy_over_this_in_hse06_ev": 0.86, "unpaired_electrons": 1}], "unpaired_electrons_tried_in_either_method": [1, 3], "starts": {"HSE06": 2, "r²SCAN": 14}, "largest_force_ev_per_angstrom": 0.025, "relaxed_positions_of_atoms_that_moved_over_0.15_angstrom": {"O4": [10.2, 8.48, 7.42], "O5": [5.62, 7.69, 3.48], "O8": [8.89, 6.45, 10.87], "O9": [1.38, 2.33, 5.66], "O10": [2.47, 7.96, 1.39], "O11": [10.8, 7.88, 9.85], "O12": [8.45, 3.93, 3.3], "O13": [9.4, 9.78, 0.69], "O15": [2.18, 3.69, 10.32], "O17": [9.68, 2.46, 11.41], "O18": [7.43, 3.28, 10.33], "O19": [2.07, 5.84, -0.12], "O20": [8.33, 8.52, 9.31], "O22": [0.57, 10.03, 1.17], "O23": [10.18, 10.38, 9.24], "O24": [11.12, 5.95, 7.7], "O25": [3.81, 11.45, 2.9], "O26": [10.14, 3.82, 6.68], "O27": [7.62, 8.44, 4.93], "O29": [8.01, 4.13, 0.71], "O30": [2.95, 5.49, 2.25], "O31": [2.99, -0.26, 10.14], "O33": [11.48, 5.52, 10.64], "O35": [8.29, 2.38, 5.44], "O36": [7.37, 8.37, 11.76], "O37": [3.9, 10.18, -0.15], "O38": [9.27, 6.09, 2.14], "O39": [7.4, 1.5, 12.21], "O41": [0.72, 11.81, 8.86], "O42": [6.01, 10.28, 3.99], "O43": [2.65, 7.16, 4.34], "O44": [5.53, 12.21, 11.1], "O45": [9.21, 6.59, 5.98], "O46": [10.69, 11.98, 11.17], "O47": [2.18, 4.58, 4.63], "O50": [1.43, 11.76, 5.4], "O51": [7.47, 9.08, 2.26], "O52": [5.49, 0.62, 1.74], "O55": [12.11, 1.97, 11.09], "O56": [10.12, 11.23, 2.8], "O57": [11.6, 3.47, 8.83], "O59": [6.64, 5.57, 2.31], "O60": [1.1, 9.79, 10.43], "O62": [2.55, 6.95, 6.9], "O66": [2.18, 1.62, 8.67], "O67": [9.27, 4.62, 8.98], "O70": [7.22, 11.01, 0.38], "Si74": [8.13, 4.95, 2.09], "Si76": [6.25, 0.35, 0.34], "Si77": [2.0, 6.49, 1.37], "Si78": [8.15, 2.82, 11.7], "Si80": [4.03, 11.57, 11.4], "Si82": [2.31, 12.05, 8.77], "Si87": [1.28, 2.54, 9.65], "Si90": [10.6, 4.48, 8.09], "Si92": [7.82, 9.58, 0.76], "Si93": [9.88, 8.85, 8.96], "Si94": [10.48, 6.76, 10.94], "Si96": [11.43, 11.02, 10.08], "Si98": [5.95, 6.11, 3.66], "Si99": [10.8, 1.38, 11.84], "Si100": [3.06, 5.67, 3.83], "Si103": [1.71, 5.22, 10.53], "V108": [2.04, 9.41, 0.04]}}], "notes_on_the_results": {"warnings": ["HSE06 often shares a hole between two O in silica, as at five of our six sites of Al there, where spin resonance finds it on one."]}}